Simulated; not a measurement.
{"formula": "CeAs", "space_group": "Fm-3m", "property": "orbital make-up of the electronic states", "method": {"name": "r²SCAN+rVV10, with Löwdin's projections of the states", "program": "our DFT code", "known_error": "In our tests on 61 crystals, our DFT code and VASP agreed within 0.05 eV on a centre and 1 point on a share nine times in ten, but another choice of orbitals often changes a share by 10 to 60% of itself, and typically moves a centre by 0.1 eV, or by 0.3 for an early metal's d and 0.7 for a metal's p."}, "notes": ["Our DFT code projects the states on free atoms' orbitals, made orthogonal by Löwdin's method, and our own script averages over energy, so counts and shares are approximate.", "A shell's centre is the mean energy of the middle 80% of its filled states, over all its element's atoms, and its marks are the means around their 10% and 90% points. Its count includes its share of the bonds, so a formally empty shell has one too.", "Energies are from the Fermi level, and states are counted down to −12 eV, or −17 for Ce 5d, As 4s and As 4p. A shell may have gaps between its marks, so its centre is a mean and needn't be a level. Weight in a distant band can pull a mark far out, and the centre too.", "Densities of states are of both spins, and are converged to about 5%, except beside narrow peaks and in dips. Those at the Fermi level are averaged over about 0.1 eV, so beside a steep edge they take in its tail.", "Most metals' empty p shells aren't projected on, so their neighbours' counts and shares take in part of that weight.", "The d shell of Ce is wide enough to take in part of the neighbours' states, so its weight in the filled states and at the Fermi level can be too high.", "These states are calculated without spin–orbit coupling, which would split Ce 4f.", "The remaining notes are on the crystal's structure and ground state.", "r²SCAN leaves the 4f electron of trivalent Ce at the Fermi level, which can make an insulator a metal. A partly filled 4f shell has several states in r²SCAN, and a calculation can end in one that is up to 0.1 eV per atom above the lowest.", "r²SCAN+rVV10 can give a metal moments that are too large, or that the real one lacks, and can choose the wrong order."], "caution": "The crystal's structure or ground state is in some doubt; see the notes after the results.", "structure": {"cell": {"a": 6.054}, "sites": [["Ce", "4a", 0, 0, 0], ["As", "4b", 0.5, 0.5, 0.5]], "relaxed_in": "r²SCAN+rVV10", "starting_structure": "a measured one from the Crystallography Open Database"}, "values": {"filled_shells": {"Ce 5d": {"electrons_per_atom": 2.0, "centre_eV": null, "lower_mark_eV": null, "upper_mark_eV": -1.3}, "Ce 4f": {"electrons_per_atom": 1.1, "centre_eV": -0.25, "lower_mark_eV": -1.6, "upper_mark_eV": 0.0}, "As 4s": {"electrons_per_atom": 1.5, "centre_eV": -10.07, "lower_mark_eV": -10.4, "upper_mark_eV": -9.7}, "As 4p": {"electrons_per_atom": 3.8, "centre_eV": -2.09, "lower_mark_eV": -3.1, "upper_mark_eV": -1.3}}, "states_at_the_fermi_level_per_eV_per_atom": null, "mean_states_per_eV_per_atom_in_ranges_from_the_fermi_level": {"−1.5 to 0 eV": 0.64, "−0.3 to 0 eV": 1.63, "0 to 0.3 eV": 0.28, "0 to 1.5 eV": 1.81}, "shares_at_the_fermi_level_percent": {"Ce 4f": 94, "Ce 5d": 5, "As 4p": 1}, "states_at_the_fermi_level_per_eV_per_atom_of_its_element": null}, "ground_state": {"method": "r²SCAN+rVV10", "program": "our DFT code", "energy_above_hull_meV_per_atom": 0, "magnetic_order": "ferromagnetic", "kind_of_order_is_decided_in_this_method": false}, "notes_on_the_results": {"notes": ["Part of Ce 5d lies far down, among the s bands, which pull its lower mark down to −8.5 eV, and can pull its centre too, which comes out at −2.63 eV, so neither is given as a value.", "No value is given for the states at the Fermi level, since the states vary too steeply with energy there for an average to describe them.", "Within 1.5 eV of the Fermi level the density of states, per eV and atom and averaged over about 0.1 eV, is highest (5.52) at the upper end of that range. Within 1.5 eV of the Fermi level it is lowest (0.019) at −0.55 eV.", "The remaining notes are on the crystal's structure and ground state.", "The magnetic order is undecided, since the lowest states are too close to rank with confidence."]}, "run_times": {"this_property": ["Our DFT code, r²SCAN+rVV10 single point with density of states (2 atoms, 10×10×10 k-mesh, 19×19×19 k-mesh for the density of states, spin-polarised): 28 s on 4 vCPUs (AMD EPYC)."]}}